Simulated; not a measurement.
{"formula": "Na2Ru(OH)6", "space_group": "P-3", "property": "band gap", "method": {"name": "HSE06, without phonons or spin–orbit coupling", "program": "dft", "known_error": "In our one test on a magnet of a 4d or 5d metal HSE06's gap was about 2 eV wider than the measured one, and in 44 magnetic insulators of 3d metals it missed by 0.7 eV on average."}, "notes": ["Whether the gap is direct is judged in the zone of the magnetic cell, which is twice as large as the crystal's primitive cell and folds its bands.", "The remaining notes are on the crystal's structure and ground state.", "r²SCAN+rVV10 can choose the wrong magnetic order, or give one to a crystal that really has none."], "caution": "The crystal's structure or ground state is in some doubt; see the notes after the results.", "structure": {"cell": {"a": 5.801, "c": 4.518}, "sites": [["Na", "2d", "1/3", "2/3", 0.0484], ["Ru", "1a", 0, 0, 0], ["O", "6g", 0.0174, 0.2993, 0.7581], ["H", "6g", 0.1287, 0.3286, 0.5847]], "relaxed_in": "r²SCAN+rVV10", "starting_structure": "a calculated one, made by putting other elements into a structure from the Materials Project or the Crystallography Open Database and relaxing it with the learned potential PET-OMat"}, "values": {"band_gap_eV": 2.28, "gap_type": "indirect, but nearly direct", "least_direct_gap_eV": 2.3}, "ground_state": {"method": "r²SCAN+rVV10", "program": "dft", "energy_above_hull_meV_per_atom": 11, "band_gap_eV": 0.62, "magnetic_order": "antiferromagnetic"}, "notes_on_the_results": {"notes": ["The remaining notes are on the crystal's structure and ground state.", "The ground state leaves out spin–orbit coupling, which is strong on Ru, and can change or remove the moments, and with them the order and any gap."]}, "run_times": {"this_property": ["HSE06 single point with band energies (30 atoms, 36 k-points, bands at 7 k-points, spin-polarised): 2.1 min on 16 vCPUs (Intel Xeon)."]}}